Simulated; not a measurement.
{"title": "On amorphous HfO₂ with 6.7 F per nm², one Hf atom takes 2 Cl in exchange for the surface's halide", "sort": "ligand exchange", "process": "A model of a step in thermal atomic layer etching. Materials and reagents are varied systematically, so this pair needn't be a known or workable etch.", "surface": "amorphous HfO₂ with 6.7 F per nm². The reacting atom is one of the top Hf atoms, chosen for its bonds to F. As prepared it has 5 F and 1 O as neighbours, of which 1 F is terminal. But the starting surface here is a rebuilt form that a search found, 0.21 eV below the prepared one in r²SCAN+rVV10, in which the Hf atom has 5 F and 1 O as neighbours. An O and an F beside that atom have traded sites.", "notation": "Each energy is that of its equation's right side less the left, so it's negative where energy is released. What isn't in square brackets is a gas.", "series": [{"series": "On fluorides and fluorinated surfaces, a metal atom takes 2 Cl in exchange for the surface's halide", "what_changes": "the surface", "here": "amorphous HfO₂ with 6.7 F per nm²"}, {"series": "On amorphous HfO₂ with 6.7 F per nm², one Hf atom takes 2 of an anionic ligand in exchange for the surface's halide", "what_changes": "the ligand", "here": "Cl"}, {"series": "On amorphous HfO₂ with 6.7 F per nm², one Hf atom takes one Cl after another", "what_changes": "their number", "here": 2}], "method": {"slab": "The slab was cut from a glass that the learned potential PET-MAD-S 1.6 quenched from the melt, and that r²SCAN+rVV10 relaxed to zero stress. Its lower part is held, and carries three split water molecules. That potential placed the water, and annealed the slab, and r²SCAN+rVV10 then chose among several forms. The top's F atoms took the places of the hydroxyls from four split water molecules. For this record DFT relaxed all but the 49 held atoms of the slab's 97 (Hf₂₈H₆O₅₅F₈), in a periodic cell of 11.05 by 10.82 Å at 92° (1.19 nm²) that is 32.5 Å high.", "dft": "Plane-wave PAW DFT in our DFT code, with a cutoff of 570 eV (around which the plane waves fade out), the Γ point alone, Gaussian smearing of 0.02 eV and a dipole correction. Each gas is one molecule in a box, at the same cutoff. Structures were converged on r²SCAN+rVV10's own forces, to 0.03 eV/Å unless a doubt says otherwise, by our optimiser, in which a learned potential only chooses the next point. Each energy is then a single point with a search for lower electronic states, magnetic ones included. The values in HSE06-D3(BJ), rev-vdW-DF2, RPBE and ωB97M-V are such single points on r²SCAN+rVV10's structures, and not those methods' own minima or saddles. RPBE has no dispersion term, so can put a state that dispersion binds, as it does a large adsorbed molecule, far too high.", "search": "Each changed surface was searched with the potential PET-MAD-S 1.6, learned from r²SCAN without spin, with D3(BJ) added, in 144 to 528 relaxations from random starts, short hot dynamics, ligands placed anew and hops of anions. Only forms in which every ligand is whole and bonded to the reacting atom, and no other metal atom has moved by over 1.6 Å, were counted. Those counts include a deeper search, from new starts and with more moves of anions, for the surface with 2 Cl on its Hf atom and 2 F fewer and the surface without its Hf atom and 4 F. The vacancy was also searched without the limit on moves, which gained 0.1 eV at most. More starts were then made from these states' forms and their relatives' (with other ligands, or more or fewer, on this slab or a like one), and most were first relaxed and ranked with a second learned potential. Such a start led DFT to the given form of [the starting surface], [the surface with 1 Cl on its Hf atom and 1 F fewer] and [the surface with 2 Cl on its Hf atom and 2 F fewer]. This record's counts and times leave out that ranking, and the starts that weren't kept. Molecules' shapes and spins were searched with the learned potential OrbMol-v2. DFT relaxed the lowest one or few of each, and its own lowest is given. A lower form may exist."}, "known_errors": ["This sort missed our check against the temperatures at which chlorosilanes and TiCl₄ begin to etch fluoride powders, which tests only an order. Over 17 cases, the energy of an atom's whole removal from one flat face in r²SCAN+rVV10 put 28 of 38 like pairs (74%) in the measured order, where the mark was 75% and chance gives 50%. Those cases rest on seven slabs, and no other ligand or sort of surface was tested.", "A search with twice the effort and another seed led DFT to a form of one of the changed surfaces over 0.1 eV lower in 11 of 46 repeated cases (by up to 1.33 eV). Those repeats were made without any deeper search. On halides, slabs with 1.5 to 2.1 times the atoms changed 12 cases' energies by 0.076 eV on average (2.1% of their mean size), and by at most 0.22. VASP, on the same structures and where it found the same total moments, changed 26 cases' energies by 0.035 eV on average (1.3% of their mean size), and by at most 0.18. A finer k-mesh changed 24 cases' energies by 0.007 eV on average (0.2% of their mean size), and by at most 0.08.", "With two or more ligands on the atom, one search alone can miss a far lower form. ", "Molecules and crystals passed our check of the changes between like cases, against measured or tabulated enthalpies, which include the vibrations that these energies lack. r²SCAN+rVV10's mean errors, with their shares of the enthalpies' mean size, were 0.17 eV (5%) for 19 sublimations of halides, 0.10 eV (9%) for 13 gaseous dimers and adducts, 0.31 eV (33%) for 9 gas reactions that each exchange two to four F for Cl (half of it from InF₃ alone) and 0.33 eV (35%) for 4 reactions that form gaseous acetylacetonates. In the first two groups its values mostly lie above the enthalpies. On r²SCAN+rVV10's structures the four shares were 4, 8, 50 and 52% in HSE06-D3(BJ); 11, 10, 39 and 46% in rev-vdW-DF2; 43, 42, 41 and 53% in RPBE; 4, 5, 35 and 24% in ωB97M-V.", "Energies are electronic ones, extrapolated to no smearing, with no zero-point, thermal or entropy terms and no spin–orbit coupling. They hold for this slab and coverage, and the slab's size wasn't varied for this case.", "These are differences between minima. No barrier was calculated, nor any decomposition of the ligands, and each gas is the one written molecule, though some would condense or form larger ones."], "doubts": ["This is one patch of 1.2 nm² of one glass, whose sites differ from each other and from other patches'."], "values": [{"quantity": "energy to take up the last ligand from its acid", "definition": "[the surface with 1 Cl on its Hf atom and 1 F fewer] + HCl → [the surface with 2 Cl on its Hf atom and 2 F fewer] + HF", "eV": {"r²SCAN+rVV10": 0.25, "HSE06-D3(BJ)": 0.09, "rev-vdW-DF2": 0.23, "RPBE": 0.27, "ωB97M-V": 0.25}, "agreement": "The 4 methods with dispersion agree on the sign, and span 0.16 eV, or 64% of r²SCAN+rVV10's value. RPBE, without dispersion, has the same sign as r²SCAN+rVV10."}, {"quantity": "energy for the atom to leave with its ligands", "definition": "[the surface with 2 Cl on its Hf atom and 2 F fewer] → [the surface without its Hf atom and 4 F] + HfF₂Cl₂", "eV": {"r²SCAN+rVV10": 4.44, "HSE06-D3(BJ)": 4.39, "rev-vdW-DF2": 3.64, "RPBE": 1.86, "ωB97M-V": 4.6}, "agreement": "The 4 methods with dispersion agree on the sign, and span 0.96 eV, or 22% of r²SCAN+rVV10's value. RPBE, without dispersion, has the same sign as r²SCAN+rVV10."}, {"quantity": "energy for the atom to leave as its plain halide", "definition": "[the starting surface] → [the surface without its Hf atom and 4 F] + HfF₄", "eV": {"r²SCAN+rVV10": 4.53, "HSE06-D3(BJ)": 4.27, "rev-vdW-DF2": 3.63, "RPBE": 1.97, "ωB97M-V": 4.66}, "agreement": "The 4 methods with dispersion agree on the sign, and span 1.03 eV, or 23% of r²SCAN+rVV10's value. RPBE, without dispersion, has the same sign as r²SCAN+rVV10."}, {"quantity": "energy of the whole removal from this site", "definition": "[the starting surface] + 2 HCl → [the surface without its Hf atom and 4 F] + HfF₂Cl₂ + 2 HF", "eV": {"r²SCAN+rVV10": 4.9, "HSE06-D3(BJ)": 4.51, "rev-vdW-DF2": 4.05, "RPBE": 2.4, "ωB97M-V": 5.03}, "agreement": "The 4 methods with dispersion agree on the sign, and span 0.98 eV, or 20% of r²SCAN+rVV10's value. RPBE, without dispersion, has the same sign as r²SCAN+rVV10."}, {"quantity": "energy to take up the last ligand from another reagent", "definition": "[the surface with 1 Cl on its Hf atom and 1 F fewer] + SiCl₄ → [the surface with 2 Cl on its Hf atom and 2 F fewer] + SiFCl₃", "eV": {"r²SCAN+rVV10": -0.29, "HSE06-D3(BJ)": -0.34, "rev-vdW-DF2": -0.25, "RPBE": -0.19, "ωB97M-V": -0.28}, "agreement": "The 4 methods with dispersion agree on the sign, and span 0.09 eV, or 31% of r²SCAN+rVV10's value. RPBE, without dispersion, has the same sign as r²SCAN+rVV10."}, {"quantity": "energy of the whole removal from this site by that reagent", "definition": "[the starting surface] + 2 SiCl₄ → [the surface without its Hf atom and 4 F] + HfF₂Cl₂ + 2 SiFCl₃", "eV": {"r²SCAN+rVV10": 3.81, "HSE06-D3(BJ)": 3.65, "rev-vdW-DF2": 3.09, "RPBE": 1.48, "ωB97M-V": 3.98}, "agreement": "The 4 methods with dispersion agree on the sign, and span 0.89 eV, or 23% of r²SCAN+rVV10's value. RPBE, without dispersion, has the same sign as r²SCAN+rVV10."}], "notes": ["In the search for the surface with 2 Cl on its Hf atom and 2 F fewer, the learned potential met a form 0.16 eV below the given one, in which a ligand was no longer bonded to the reacting atom, and which DFT didn't calculate. That form was passed over, so the state may be metastable.", "Around the vacancy, 1 of the surface's own O has changed site. That state's energy includes this, on which the methods can differ much."], "states": {"about": "All of these are r²SCAN+rVV10's, unless a key names another method. An atom's number is its place in the cell, and a bonded neighbour is any atom within about 1.3 times the sum of the covalent radii. A slab's gap and edges are those of the whole thin slab at its k-points, surface states and underside included, so they aren't the material's own. Where a molecule has no bound empty level, its LUMO is a state of its box. The dipole is the whole cell's, and is positive where its positive end is on top. Numbers differ from state to state. Positions are those of the reacting atom, its ligands and their bonded neighbours, or of the atoms around a vacancy, with the vacuum along +z.", "each": [{"state": "the starting surface", "formula": "Hf₂₈H₆O₅₅F₈", "other_starts_relaxed_by_dft_lie_higher_by_eV": [0.21], "bonded_neighbours_Å": {"Hf55": "F97 1.88, F72 2.07, F94 2.12, F96 2.16, F95 2.20, O81 1.94"}, "bonds_that_tie_it_to_the_surface_Å": {"Hf55": [1.94, 2.07, 2.12, 2.16, 2.2]}, "bader_charges_e": {"Hf55": 2.83}, "gap_eV": {"r²SCAN+rVV10": 4.42, "HSE06-D3(BJ)": 5.53}, "band_edges_from_the_vacuum_eV": {"r²SCAN+rVV10": {"highest_filled": -7.47, "lowest_empty": -3.05}, "HSE06-D3(BJ)": {"highest_filled": -8.19, "lowest_empty": -2.66}}, "dipole_e_Å": -0.63, "positions_Å": "Hf55 4.42 5.08 17.03; F72 5.22 3.18 17.17; O81 6.02 6.02 16.47; F94 3.00 6.65 17.15; F95 2.74 3.65 16.98; F96 3.51 5.46 15.11; F97 4.49 5.29 18.90"}, {"state": "the surface with 1 Cl on its Hf atom and 1 F fewer", "formula": "Hf₂₈H₆O₅₅ClF₇", "other_starts_relaxed_by_dft_lie_higher_by_eV": [0.23, 0.26, 0.31, 0.31], "bonded_neighbours_Å": {"Hf55": "F96 1.88, F72 2.03, F94 2.12, F95 2.13, O81 1.91, Cl97 2.84"}, "bonds_that_tie_it_to_the_surface_Å": {"Hf55": [1.91, 2.03, 2.12, 2.13]}, "ligands'_bonds_to_metal_atoms_Å": ["Cl: Cl97–Hf55 2.84, Cl97–Hf74 3.00, Cl97–Hf79 2.57"], "rise_from_its_starting_place_Å": 0.04, "bader_charges_e": {"Hf55": 2.79, "Cl97": -0.7}, "gap_eV": {"r²SCAN+rVV10": 4.46, "HSE06-D3(BJ)": 5.57}, "dipole_e_Å": -0.62}, {"state": "the surface with 2 Cl on its Hf atom and 2 F fewer", "formula": "Hf₂₈H₆O₅₅Cl₂F₆", "other_starts_relaxed_by_dft_lie_higher_by_eV": [0.23, 0.27, 0.31, 0.33], "bonded_neighbours_Å": {"Hf55": "F95 1.88, F72 2.03, F94 2.13, O81 1.91, Cl96 2.57, Cl97 2.84"}, "bonds_that_tie_it_to_the_surface_Å": {"Hf55": [1.91, 2.03, 2.13]}, "ligands'_bonds_to_metal_atoms_Å": ["Cl: Cl96–Hf55 2.57, Cl96–Hf84 2.57", "Cl: Cl97–Hf55 2.84, Cl97–Hf74 2.97, Cl97–Hf79 2.59"], "rise_from_its_starting_place_Å": 0.17, "bader_charges_e": {"Hf55": 2.74, "Cl96": -0.67, "Cl97": -0.7, "sum over the ligands": -1.38}, "gap_eV": {"r²SCAN+rVV10": 4.47, "HSE06-D3(BJ)": 5.58}, "band_edges_from_the_vacuum_eV": {"r²SCAN+rVV10": {"highest_filled": -7.56, "lowest_empty": -3.09}, "HSE06-D3(BJ)": {"highest_filled": -8.27, "lowest_empty": -2.69}}, "dipole_e_Å": -0.66, "positions_Å": "Hf55 4.66 5.15 17.20; F72 5.50 3.32 16.96; Hf74 4.73 1.53 15.94; Hf79 1.84 3.19 15.08; O81 6.15 6.17 16.59; Hf84 1.88 6.95 15.42; F94 3.57 5.53 15.41; F95 4.95 5.13 19.06; Cl96 2.91 6.95 17.77; Cl97 2.75 3.08 17.50"}, {"state": "HCl", "formula": "HCl", "bonded_neighbours_Å": {"H1": "Cl2 1.28"}, "bader_charges_e": {"H1": 0.29, "Cl2": -0.29}}, {"state": "HF", "formula": "HF", "bonded_neighbours_Å": {"H1": "F2 0.92"}, "bader_charges_e": {"H1": 0.72, "F2": -0.72}}, {"state": "the surface without its Hf atom and 4 F", "formula": "Hf₂₇H₆O₅₅F₄", "other_starts_relaxed_by_dft_lie_higher_by_eV": [0.21, 0.35, 0.42], "bonded_neighbours_Å": {"F92": "Hf82 1.91", "Hf82": "F92 1.91, O81 1.96, O67 1.99, O76 2.11, O54 2.18", "Hf77": "O23 2.00, O51 2.01, O73 2.07, O76 2.15, O53 2.24, O64 2.26", "Hf72": "O23 1.98, O57 1.99, O51 2.07, O65 2.08, F80 2.23, F75 2.34", "Hf70": "F69 1.89, O55 2.01, O78 2.05, O60 2.07, O66 2.11", "Hf24": "O44 2.00, O64 2.01, O25 2.02, O51 2.08, O10 2.11, O79 2.23", "O79": "Hf48 1.99, Hf38 2.20, Hf24 2.23", "Hf38": "O34 1.99, O29 2.05, O10 2.09, O55 2.13, O79 2.20, O83 2.29, O44 2.34"}, "gap_eV": {"r²SCAN+rVV10": 4.35, "HSE06-D3(BJ)": 5.45}, "dipole_e_Å": -0.44, "positions_Å": "Hf24 4.00 3.95 12.77; Hf38 6.21 5.76 11.69; Hf70 7.59 6.55 15.21; Hf72 4.60 1.57 15.97; Hf77 2.01 3.12 15.26; O79 4.14 6.14 12.36; Hf82 1.89 7.03 15.51; F92 3.17 6.84 16.91"}, {"state": "HfF₂Cl₂", "formula": "HfCl₂F₂", "bonded_neighbours_Å": {"Hf1": "F3 1.87, F2 1.87, Cl5 2.31, Cl4 2.31"}, "bader_charges_e": {"Hf1": 2.6, "F2": -0.68, "F3": -0.68, "Cl4": -0.62, "Cl5": -0.62}, "homo_lumo_gap_eV": {"r²SCAN+rVV10": 6.49, "HSE06-D3(BJ)": 7.46}, "positions_Å": "Hf1 7.90 8.15 7.96; F2 6.96 9.29 6.81; F3 6.66 7.28 9.06; Cl4 9.34 9.41 9.27; Cl5 9.07 6.59 6.72"}, {"state": "HfF₄", "formula": "HfF₄", "bonded_neighbours_Å": {"Hf1": "F5 1.89, F2 1.89, F4 1.89, F3 1.89"}, "bader_charges_e": {"Hf1": 2.78, "F5": -0.69}}, {"state": "SiCl₄", "formula": "SiCl₄", "bonded_neighbours_Å": {"Si1": "Cl3 2.02, Cl2 2.02, Cl5 2.02, Cl4 2.02"}, "bader_charges_e": {"Si1": 3.03, "Cl5": -0.76}}, {"state": "SiFCl₃", "formula": "SiCl₃F", "bonded_neighbours_Å": {"Si1": "F2 1.57, Cl3 2.01, Cl4 2.01, Cl5 2.01"}, "bader_charges_e": {"Si1": 3.14, "F2": -0.86, "Cl5": -0.76}}]}, "run_times": ["r²SCAN+rVV10 relaxation in our DFT code, with the learned potential PET-MAD choosing the steps, 22 runs (92 to 97 atoms): 44 to 169 s each on 16 vCPUs (AMD EPYC, AMD EPYC 9755, Intel Xeon).", "r²SCAN+rVV10 single point in our DFT code, with a search for lower electronic states, 22 runs (92 to 97 atoms): 86 to 315 s each on 16 vCPUs (AMD EPYC, AMD EPYC 9755).", "search for low forms with the learned potential PET-MAD and D3(BJ), 6 runs (92 to 97 atoms): 934 to 3,118 s each on 16 vCPUs (AMD EPYC, Intel Xeon).", "search for low forms with the learned potential PET-MAD and D3(BJ), 2 runs (92 to 97 atoms): 1,340 to 1,864 s each on 32 vCPUs (AMD EPYC, Intel Xeon).", "rev-vdW-DF2 single point in our DFT code, with a search for lower electronic states, 5 runs (92 to 97 atoms): 72 to 231 s each on 16 vCPUs (AMD EPYC, AMD EPYC 9755, Intel Xeon 6975P-C).", "RPBE single point in our DFT code, with a search for lower electronic states, 5 runs (92 to 97 atoms): 41 to 123 s each on 16 vCPUs (AMD EPYC, AMD EPYC 9755, Intel Xeon 6975P-C).", "HSE06-D3(BJ) single point in our DFT code, with a search for lower electronic states, 3 runs (97 atoms): 20 s each on one H100.", "ωB97M-V single point in our DFT code, with a search for lower electronic states, 3 runs (97 atoms): 52 to 58 s each on one H100.", "search for a molecule's low forms with the learned potential OrbMol-v2, 6 runs (2 to 5 atoms): 9 to 19 s each on 8 vCPUs (AMD EPYC, Intel Xeon).", "r²SCAN+rVV10 relaxation of a molecule in our DFT code, with the learned potential OrbMol-v2 choosing the steps, 6 runs (2 to 5 atoms): 12 to 21 s each on 16 vCPUs (AMD EPYC).", "r²SCAN+rVV10 single point of a molecule in our DFT code, with a search for lower electronic states, 6 runs (2 to 5 atoms): 31 to 67 s each on 8 vCPUs (AMD EPYC).", "rev-vdW-DF2 single point of a molecule in our DFT code, with a search for lower electronic states, 6 runs (2 to 5 atoms): 18 to 26 s each on 8 vCPUs (AMD EPYC).", "RPBE single point of a molecule in our DFT code, with a search for lower electronic states, 6 runs (2 to 5 atoms): 9 to 17 s each on 8 vCPUs (AMD EPYC).", "HSE06-D3(BJ) single point of a molecule in our DFT code, with a search for lower electronic states, 4 runs (2 to 5 atoms): 17 to 28 s each on 8 vCPUs (AMD EPYC).", "ωB97M-V single point of a molecule in our DFT code, with a search for lower electronic states, 4 runs (2 to 5 atoms): 60 to 99 s each on 8 vCPUs (AMD EPYC).", "HSE06-D3(BJ) single point in our DFT code, with a search for lower electronic states (92 atoms): 20 s on one H200.", "ωB97M-V single point in our DFT code, with a search for lower electronic states (92 atoms): 46 s on one H200.", "HSE06-D3(BJ) single point of a molecule in our DFT code, with a search for lower electronic states (5 atoms): 11 s on one H100.", "ωB97M-V single point of a molecule in our DFT code, with a search for lower electronic states (5 atoms): 23 s on one H200.", "HSE06-D3(BJ) single point of a molecule in our DFT code, with a search for lower electronic states (5 atoms): 11 s on one H200.", "ωB97M-V single point of a molecule in our DFT code, with a search for lower electronic states (5 atoms): 17 s on one H100.", "HSE06-D3(BJ) single point in our DFT code, with a search for lower electronic states (92 atoms): 822 s on 16 vCPUs (AMD EPYC 9755).", "ωB97M-V single point in our DFT code, with a search for lower electronic states (92 atoms): 2,588 s on 16 vCPUs (AMD EPYC)."]}